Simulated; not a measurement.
{"formula": "Ra2FeTaO6", "space_group": "Fm-3m", "property": "electric field gradients and quadrupole couplings", "method": {"name": "r²SCAN+U (U = 2.5 eV on Fe)", "program": "dft", "known_error": "In our tests on 74 crystals, none a known magnet or with a U, 83 quadrupole couplings lay typically 10% from the measured ones, but small ones can be far off, and in four salts with nearly degenerate d orbitals Fe's Mössbauer splittings were mostly 1.6 to 3 times too large."}, "notes": ["The gradients are for atoms at rest. Vzz is the tensor's principal value of largest size. A coupling is the size of eQVzz/h, for the isotope's tabulated quadrupole moment Q (Stone, IAEA, INDC(NDS)-0833, 2021).", "Spin–orbit coupling is left out, which can move the gradients at and beside Ta. In our tests it moved some heavy elements' by next to nothing, and Bi's in Bi₂Se₃ by over half.", "The gradients are those of the magnetic state, whose order, uneven filling of the orbitals or slight distortion can give a site a gradient or an asymmetry that the structure's symmetry forbids. Where it makes a site's atoms differ, the largest is given. An NQR line leaves out the hyperfine field of that order, which would split it.", "The remaining notes are on the crystal's structure and ground state.", "Nearly all the compounds of Ra from which the hull is built are copies of like elements' compounds, so a missing competing phase is likelier than usual.", "In our tests on oxides, the gap in r²SCAN with a U missed measured ones by 0.5 eV on average, and was about as often too wide as too narrow.", "With spin–orbit coupling a gap in r²SCAN+U is usually too narrow, so it needn't be nearer the real one than the gap without.", "r²SCAN+U can choose the wrong magnetic order, or give one to a crystal that really has none."], "values": {"sites": {"Ra": {"Vzz_1e21_V_per_m2": 0.0}, "Fe": {"Vzz_1e21_V_per_m2": 0.008, "asymmetry": 0.0}, "Ta": {"Vzz_1e21_V_per_m2": -0.075, "asymmetry": 0.0, "isotope": "181Ta", "quadrupole_coupling_size_MHz": 5.74, "highest_NQR_line_MHz": 1.23}, "O": {"Vzz_1e21_V_per_m2": 4.15, "asymmetry": 0.0, "Vzz_axis": "along ⟨100⟩ (along its bonds to Fe and Ta)", "isotope": "17O", "quadrupole_coupling_size_MHz": 2.57, "highest_NQR_line_MHz": 0.771}}}, "structure": {"cell": {"a": 8.226}, "sites": [["Ra", "8c", 0.25, 0.25, 0.25], ["Fe", "4a", 0, 0, 0], ["Ta", "4b", 0.5, 0.5, 0.5], ["O", "24e", 0.2552, 0, 0]], "relaxed_in": "r²SCAN+U (U = 2.5 eV on Fe)", "starting_structure": "a guess, made by putting other elements into another crystal's structure, with its cell estimated from like compounds, by learned potentials and a fit to DFT's volumes"}, "ground_state": {"method": "r²SCAN+U", "program": "dft", "energy_above_hull_meV_per_atom": 0, "magnetic_order": "antiferromagnetic"}, "notes_on_the_results": {"notes": ["Among the atoms of O, Vzz lies along 3 different directions.", "By Löwdin's projections, O's p orbital along the axis of Vzz holds 1.63 electrons, and the two across it 1.69 each on average. These counts move charge from anions to cations, so they compare only between sites with like neighbours, and to about 0.03 electron. In our tests an imbalance of under 0.2 electron followed the gradient poorly."]}, "run_times": {"this_property": ["r²SCAN+U single point with electric field gradients (20 atoms, 256 k-points, spin-polarised): 12 s on 16 vCPUs (AMD EPYC).", "r²SCAN+U single point (20 atoms, 256 k-points, spin-polarised): 30 s on 16 vCPUs (AMD EPYC).", "Together these used 11 vCPU-minutes."]}}